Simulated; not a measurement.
{"formula": "Ni2Pd3O8", "space_group": "C2/m", "property": "altermagnetism and spin splitting", "method": {"name": "r²SCAN+U (U = 2.4 eV on Ni)", "program": "dft", "known_error": "Its classing of a given order agreed with a second analysis for all 137 antiferromagnets in our tests, so it is as sure as the calculated order and structure."}, "notes": ["The remaining notes are on the crystal's structure and ground state.", "In our tests on oxides of divalent Mn or Ni, the gap in r²SCAN with a U was mostly too narrow, by up to 1.8 eV.", "r²SCAN+U can choose the wrong magnetic order, or give one to a crystal that really has none."], "structure": {"cell": {"a": 9.408, "b": 5.925, "c": 5.149, "beta": 97.36}, "sites": [["Ni", "4i", 0.2945, 0, 0.9416], ["Pd", "2a", 0, 0, 0], ["Pd", "4h", 0, 0.2526, 0.5], ["O", "4i", 0.1095, 0, 0.3547], ["O", "4i", 0.3865, 0, 0.6247], ["O", "8j", 0.1249, 0.2317, 0.8515]], "relaxed_in": "r²SCAN+U (U = 2.4 eV on Ni)", "starting_structure": "a calculated one from the Alexandria database"}, "values": {"is_altermagnet": false, "largest_spin_moment_within_a_sphere_μB": 1.64}, "ground_state": {"method": "r²SCAN+U", "program": "dft", "energy_above_hull_meV_per_atom": 35, "magnetic_order": "antiferromagnetic"}, "notes_on_the_results": {"notes": ["In the calculated order, spins are opposed in all of the Ni–Ni pairs at 3.16 Å and in all at 3.84 Å. The real crystal's pattern can be another.", "It isn't an altermagnet, since an inversion takes one spin's atoms to the other's, which makes the two spins' bands the same at every k-point. None of the orders that were searched is one."]}}